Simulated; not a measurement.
{"series": "A metal's adatom takes a ligand from the terrace and desorbs (the metal and its face: Ru on Ru(10-10); the element that it takes: F; the atoms of that element that it already has: 0; its other ligands, which are O atoms: 3)", "what_changes": "the atoms of that element on the cell's terrace", "about": "These values are gathered from the members' own records, and the series may have further members that aren't given here. A pair of members is compared in the methods that have both. The methods disagree on it if two put it in opposite orders, each by more than any stated margin, and it's otherwise too close to tell if one is within that margin. Signs are counted likewise. A percentage is null where the mean size is within the margin. Agreement between methods doesn't show that they're right.", "quantities": [{"quantity": "the barrier to the ligand's uptake, from the lowest earlier minimum, in eV", "methods_and_checks": ["Plane-wave PAW DFT on slabs in the DFT code, with no zero-point terms. A learned potential proposed the structures, r²SCAN+rVV10 converged them, and any other method is a single point on those. This sort of step hasn't been checked against measurements. In a related check of 14 measured bonds of H, O, Cl and I atoms to metals, r²SCAN+rVV10 overbound by a mean 12% (28% in the four with a halogen), where RPBE erred by 5%. The methods' agreement is therefore also counted without them. Each member's path starts from just one arrangement. So a difference of several tenths of an eV, or as much as a barrier itself, may only reflect the side from which the ligand comes, or a missed path."], "members": [{"member": "1", "note": "Its own record lists a doubt. It counts from a form of the surface 0.12 eV below the prepared one.", "r²SCAN+rVV10": 0.32, "rev-vdW-DF2": 0.29, "RPBE": 0.29}, {"member": "4", "note": "Its own record lists a doubt. Its saddle is very loose, or another motion's. The barrier's saddle is that of the approach across the terrace, with the new bond's atoms still 4.0 Å apart. The new bond forms over another saddle than the barrier's, which r²SCAN+rVV10 puts at +0.10 eV from the surface before the step.", "r²SCAN+rVV10": 0.15, "rev-vdW-DF2": 0.09, "RPBE": 0.01}, {"member": "9", "note": "Its own record lists a doubt. Its path ends 0.33 eV above the lowest adsorbed product found.", "r²SCAN+rVV10": 0.08, "rev-vdW-DF2": 0.06, "RPBE": 0.05}], "agreement": {"margin": 0.03, "rev-vdW-DF2 against r²SCAN+rVV10": {"on_each_member's_sign": {"agree": 3, "disagree": 0}, "on_each_pair's_order": {"agree": 2, "disagree": 0, "too_close_to_tell": 1}, "mean_difference": -0.0367, "mean_absolute_difference_as_percent_of_the_mean_size": 20.0, "mean_absolute_difference_in_changes_between_members_as_percent_of_their_mean_size": 16.7}, "RPBE against r²SCAN+rVV10": {"on_each_member's_sign": {"agree": 2, "disagree": 0, "too_close_to_tell": 1}, "on_each_pair's_order": {"agree": 2, "disagree": 1}, "mean_difference": -0.0667, "mean_absolute_difference_as_percent_of_the_mean_size": 36.4, "mean_absolute_difference_in_changes_between_members_as_percent_of_their_mean_size": 45.8}}}, {"quantity": "the reaction energy of the ligand's uptake, to the lowest adsorbed product found, in eV", "methods_and_checks": ["Plane-wave PAW DFT on slabs in the DFT code, with no zero-point terms. A learned potential proposed the structures, r²SCAN+rVV10 converged them, and any other method is a single point on those. This sort of step hasn't been checked against measurements. In a related check of 14 measured bonds of H, O, Cl and I atoms to metals, r²SCAN+rVV10 overbound by a mean 12% (28% in the four with a halogen), where RPBE erred by 5%. The methods' agreement is therefore also counted without them."], "members": [{"member": "1", "note": "Its own record lists a doubt. It counts from a form of the surface 0.12 eV below the prepared one.", "r²SCAN+rVV10": 0.03, "rev-vdW-DF2": 0.11, "RPBE": 0.19}, {"member": "4", "note": "Its own record lists a doubt.", "r²SCAN+rVV10": -0.2, "rev-vdW-DF2": -0.16, "RPBE": -0.1}, {"member": "9", "note": "Its own record lists a doubt.", "r²SCAN+rVV10": -0.57, "rev-vdW-DF2": -0.56, "RPBE": -0.68}], "agreement": {"margin": 0.03, "rev-vdW-DF2 against r²SCAN+rVV10": {"on_each_member's_sign": {"agree": 2, "disagree": 0, "too_close_to_tell": 1}, "on_each_pair's_order": {"agree": 3, "disagree": 0}, "mean_difference": 0.0433, "mean_absolute_difference_as_percent_of_the_mean_size": 16.2, "mean_absolute_difference_in_changes_between_members_as_percent_of_their_mean_size": 11.7}, "RPBE against r²SCAN+rVV10": {"on_each_member's_sign": {"agree": 2, "disagree": 0, "too_close_to_tell": 1}, "on_each_pair's_order": {"agree": 3, "disagree": 0}, "mean_difference": 0.05, "mean_absolute_difference_as_percent_of_the_mean_size": 46.3, "mean_absolute_difference_in_changes_between_members_as_percent_of_their_mean_size": 45.0}}}, {"quantity": "the desorption energy of the lowest adsorbed product found, in eV", "methods_and_checks": ["Plane-wave PAW DFT on slabs in the DFT code, with no zero-point terms. A learned potential proposed the structures, r²SCAN+rVV10 converged them, and any other method is a single point on those. This sort of step hasn't been checked against measurements. In a related check of 14 measured bonds of H, O, Cl and I atoms to metals, r²SCAN+rVV10 overbound by a mean 12% (28% in the four with a halogen), where RPBE erred by 5%. The methods' agreement is therefore also counted without them."], "members": [{"member": "1", "note": "Its own record lists a doubt.", "r²SCAN+rVV10": 7.67, "rev-vdW-DF2": 7.12, "RPBE": 5.23}, {"member": "4", "note": "Its own record lists a doubt.", "r²SCAN+rVV10": 7.09, "rev-vdW-DF2": 6.42, "RPBE": 4.38}, {"member": "9", "note": "Its own record lists a doubt.", "r²SCAN+rVV10": 5.77, "rev-vdW-DF2": 4.93, "RPBE": 2.53}], "agreement": {"margin": 0.03, "all methods but RPBE": {"on_each_member's_sign": {"agree": 3, "disagree": 0}, "on_each_pair's_order": {"agree": 3, "disagree": 0}}, "all methods": {"on_each_member's_sign": {"agree": 3, "disagree": 0}, "on_each_pair's_order": {"agree": 3, "disagree": 0}}, "rev-vdW-DF2 against r²SCAN+rVV10": {"on_each_member's_sign": {"agree": 3, "disagree": 0}, "on_each_pair's_order": {"agree": 3, "disagree": 0}, "mean_difference": -0.687, "mean_absolute_difference_as_percent_of_the_mean_size": 10.0, "mean_absolute_difference_in_changes_between_members_as_percent_of_their_mean_size": 15.3}, "RPBE against r²SCAN+rVV10": {"on_each_member's_sign": {"agree": 3, "disagree": 0}, "on_each_pair's_order": {"agree": 3, "disagree": 0}, "mean_difference": -2.8, "mean_absolute_difference_as_percent_of_the_mean_size": 40.9, "mean_absolute_difference_in_changes_between_members_as_percent_of_their_mean_size": 42.1}}}, {"quantity": "the reaction energy, to the product in the gas, in eV", "methods_and_checks": ["Plane-wave PAW DFT on slabs in the DFT code, with no zero-point terms. A learned potential proposed the structures, r²SCAN+rVV10 converged them, and any other method is a single point on those. This sort of step hasn't been checked against measurements. In a related check of 14 measured bonds of H, O, Cl and I atoms to metals, r²SCAN+rVV10 overbound by a mean 12% (28% in the four with a halogen), where RPBE erred by 5%. The methods' agreement is therefore also counted without them."], "members": [{"member": "1", "note": "Its own record lists a doubt. It counts from a form of the surface 0.12 eV below the prepared one.", "r²SCAN+rVV10": 7.7, "rev-vdW-DF2": 7.24, "RPBE": 5.42}, {"member": "4", "note": "Its own record lists a doubt.", "r²SCAN+rVV10": 6.89, "rev-vdW-DF2": 6.26, "RPBE": 4.27}, {"member": "9", "note": "Its own record lists a doubt.", "r²SCAN+rVV10": 5.2, "rev-vdW-DF2": 4.37, "RPBE": 1.86}], "agreement": {"margin": 0.03, "all methods but RPBE": {"on_each_member's_sign": {"agree": 3, "disagree": 0}, "on_each_pair's_order": {"agree": 3, "disagree": 0}}, "all methods": {"on_each_member's_sign": {"agree": 3, "disagree": 0}, "on_each_pair's_order": {"agree": 3, "disagree": 0}}, "rev-vdW-DF2 against r²SCAN+rVV10": {"on_each_member's_sign": {"agree": 3, "disagree": 0}, "on_each_pair's_order": {"agree": 3, "disagree": 0}, "mean_difference": -0.64, "mean_absolute_difference_as_percent_of_the_mean_size": 9.7, "mean_absolute_difference_in_changes_between_members_as_percent_of_their_mean_size": 14.8}, "RPBE against r²SCAN+rVV10": {"on_each_member's_sign": {"agree": 3, "disagree": 0}, "on_each_pair's_order": {"agree": 3, "disagree": 0}, "mean_difference": -2.75, "mean_absolute_difference_as_percent_of_the_mean_size": 41.6, "mean_absolute_difference_in_changes_between_members_as_percent_of_their_mean_size": 42.4}}}]}